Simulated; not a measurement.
{"formula": "BaBrCl", "space_group": "Pnma", "property": "spin–orbit splittings at the band edges", "method": {"name": "r²SCAN with spin–orbit coupling", "program": "dft", "known_error": "In our tests on 11 semiconductors with no atom heavier than tellurium, r²SCAN's split-off energies were typically 5% under the measured ones (in Carrier and Wei, arXiv:cond-mat/0403409), while its gaps are usually too narrow, and its spin splittings have had only one test against measurement (Sakano et al., arXiv:1205.3005)."}, "notes": ["The bands, and so the gap, were made self-consistent with spin–orbit coupling, with no atom moved.", "The crystal has an inversion, which with time reversal keeps every level twofold, so no band's spins are split.", "Coordinates of k are in the reciprocal axes of the conventional cell.", "The remaining notes are on the crystal's structure and ground state.", "The gap of a halide in r²SCAN+rVV10 is typically 25 to 35% too narrow, by our tests."], "caution": "The crystal's structure or ground state is in some doubt; see the notes after the results.", "structure": {"cell": {"a": 7.928, "b": 4.918, "c": 9.944}, "sites": [["Ba", "4c", 0.23, 0.25, 0.1059], ["Br", "4c", 0.1432, 0.25, 0.4202], ["Cl", "4c", 0.5156, 0.25, 0.661]], "relaxed_in": "r²SCAN+rVV10", "starting_structure": "a calculated one from the Materials Project"}, "values": {"r²SCAN_gap_without_the_coupling_eV": 5.27, "r²SCAN_gap_with_the_coupling_eV": 5.19, "valence_top_at": "near k = (0.5, 0.29, 0)", "conduction_bottom_at": "Γ", "valence_spin_splitting_meV": 0, "valence_spin_splitting_coefficient_α_eV_Å": 0, "conduction_spin_splitting_meV": 0, "conduction_spin_splitting_coefficient_α_eV_Å": 0}, "ground_state": {"method": "r²SCAN+rVV10", "program": "dft", "energy_above_hull_meV_per_atom": 82, "magnetic_order": "none"}, "notes_on_the_results": {"notes": ["Without the coupling, neither edge is a threefold level that lies clear of the other bands, so no split-off energy is given.", "The remaining notes are on the crystal's structure and ground state.", "The crystal lies 82 meV per atom above another structure of this formula, one from the Materials Project in space group Pnma too but with its atoms arranged differently."]}, "run_times": {"this_property": ["r²SCAN single point, 2 runs (12 atoms): 7 s (45 k-points) and 11 s (108 k-points) on 4 vCPUs (AMD EPYC).", "r²SCAN single point with band energies (12 atoms, 45 k-points, bands at 55 k-points): 10 s on 16 vCPUs (AMD EPYC).", "r²SCAN single point with band energies, 4 runs (12 atoms, 45 k-points): from 8 s (bands at 7 k-points) to 15 s (bands at 15 k-points) on 4 vCPUs (AMD EPYC), summing to 48 s.", "r²SCAN+SOC single point with band energies (12 atoms, 45 k-points, with a search for the band edges over many further k-points): 16 s on 16 vCPUs (AMD EPYC).", "Together these used 11 vCPU-minutes."]}}